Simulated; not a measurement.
{"formula": "Nb2IrSe6", "space_group": "C2/m", "property": "orbital make-up of the electronic states", "method": {"name": "r²SCAN+rVV10, with Löwdin's projections of the states", "program": "our DFT code", "known_error": "In our tests on 61 crystals, our DFT code and VASP agreed within 0.05 eV on a centre and 1 point on a share nine times in ten, but another choice of orbitals often changes a share by 10 to 60% of itself, and typically moves a centre by 0.1 eV, or by 0.3 for an early metal's d and 0.7 for a metal's p."}, "notes": ["Our DFT code projects the states on free atoms' orbitals, made orthogonal by Löwdin's method, and our own script averages over energy, so counts and shares are approximate.", "A shell's centre is the mean energy of the middle 80% of its filled states, over all its element's atoms, and its marks are the means around their 10% and 90% points. Its count includes its share of the bonds, so a formally empty shell has one too.", "Energies are from the Fermi level, and states are counted down to −12 eV, or −17 for Nb 4d and Se 4p. A shell may have gaps between its marks, so its centre is a mean and needn't be a level. Weight in a distant band can pull a mark far out, and the centre too.", "Densities of states are of both spins, and are converged to about 5%, except beside narrow peaks and in dips. Those at the Fermi level are averaged over about 0.1 eV, so beside a steep edge they take in its tail.", "The rest of the states lies in shells that aren't named, such as most elements' outer s, or in no orbital, as between the atoms. Most metals' empty p shells aren't projected on, so their neighbours' counts and shares take in part of that weight.", "These states are calculated without spin–orbit coupling, which would split Ir 5d and Se 4p."], "structure": {"cell": {"a": 12.918, "b": 3.533, "c": 10.111, "beta": 119.98}, "sites": [["Ir", "2a", 0, 0, 0], ["Nb", "4i", 0.3499, 0, 0.7004], ["Se", "4i", 0.011, 0, 0.7532], ["Se", "4i", 0.3229, 0, 0.415], ["Se", "4i", 0.3421, 0, 0.9398]], "relaxed_in": "r²SCAN+rVV10", "starting_structure": "a calculated one from the Alexandria database"}, "values": {"filled_shells": {"Ir 5d": {"electrons_per_atom": 7.7, "centre_eV": -4.19, "lower_mark_eV": -6.3, "upper_mark_eV": -2.0}, "Nb 4d": {"electrons_per_atom": 4.0, "centre_eV": null, "lower_mark_eV": null, "upper_mark_eV": -1.2}, "Se 4p": {"electrons_per_atom": 4.3, "centre_eV": -3.92, "lower_mark_eV": -6.3, "upper_mark_eV": -1.7}}, "states_at_the_fermi_level_per_eV_per_atom": 0.18, "mean_states_per_eV_per_atom_in_ranges_from_the_fermi_level": {"−1.5 to 0 eV": 0.22, "−0.3 to 0 eV": 0.17, "0 to 0.3 eV": 0.23, "0 to 1.5 eV": 0.91}, "shares_at_the_fermi_level_percent": {"Nb 4d": 59, "Se 4p": 34, "Ir 5d": 4, "the rest": 3}, "states_at_the_fermi_level_per_eV_per_atom_of_its_element": {"Ir 5d": 0.073, "Nb 4d": 0.49, "Se 4p": 0.093}}, "ground_state": {"method": "r²SCAN+rVV10", "program": "our DFT code", "energy_above_hull_meV_per_atom": 85, "magnetic_order": "none"}, "notes_on_the_results": {"notes": ["Part of Nb 4d lies far down, among the s bands, which pull its lower mark down to −9.4 eV, and can pull its centre too, which comes out at −3.87 eV, so neither is given as a value.", "Within 1.5 eV of the Fermi level the density of states, per eV and atom and averaged over about 0.1 eV, is highest (1.35) at +1.00 eV. Within 1.5 eV of the Fermi level it is lowest (0.16) at −0.35 eV."]}, "run_times": {"this_property": ["Our DFT code, r²SCAN+rVV10 single point with density of states (9 atoms, 11×11×11 k-mesh, 20×20×20 k-mesh for the density of states): 7.3 min on 16 vCPUs (AMD EPYC)."]}}